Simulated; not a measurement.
{"film": "amorphous In–Ga–Zn oxide (In:Ga:Zn = 5:1:3)", "defect": "one added H", "method": "Plane-wave PAW DFT in VASP 6.6.1, with the potentials In_d, Ga_d_GW, Zn, O and H, at 450 eV, in a periodic amorphous cell of about 72 metal atoms, made self-consistent at the one k-point (¼, ¼, ¼). Each run begins with a rough one in PBEsol, which in a charged cell gives a BRMIX warning, as it starts from neutral atoms. Every run is a single point at a structure that r²SCAN relaxed in our DFT code, in a cell that a learned potential had quenched. A defect's structure is a minimum from a search about one site. It needn't be the lowest there, nor its charge the stable one. The cell has one defect for about 100 O, and a uniform background cancels any charge. Its O are matched to the perfect film's by the least movement, which also names any vacant site, and a distance from the defect is from the nearest of that site and its H. r²SCAN and LAK are meta-GGAs, and HSE06 is a screened hybrid. A quadrupole coupling, as NMR sees it, is C_Q = eQV_zz/h, where V_zz is the largest principal value in size of the electric field gradient at the nucleus, with the atoms at rest and no spin. η is that tensor's asymmetry, from 0 to 1, and near 1 the sign of C_Q means little. Q is 2.85783 for ²H, −25.58 for ¹⁷O, 772 for ¹¹⁵In, 107 for ⁷¹Ga and 122 for ⁶⁷Zn, in mb (Pyykkö, Mol. Phys. 116, 1328, 2018), the last good to 8%. The cores are frozen, so their polarisation is left out. The atoms described are any H, any hydroxyl's O, the nearest metal to any H on metal and, where electrons are trapped, the nearby metal or pair of metals whose spheres gain most s electrons in r²SCAN. Beside an H, those must also match the metals that hold the electrons in our DFT code. If that leaves no O or no metal, the most changed one is added, which is that within 4 Å whose 1s level the defect moves most, up or down. In, Ga and Zn count as bonded to O within 2.65, 2.35 and 2.5 Å, and to H within 2.45, 2.2 and 2.25, and H to O within 1.3.", "film's_making": "The film is modelled by 6 cubic, periodic and stoichiometric cells of 168 atoms, with no surface and no hydrogen of their own. A learned potential cooled each from a melt, at 10 K/ps from 1,900 to 700 K, at no pressure. 2 more of this film's cells were dropped for beginning to crystallise. r²SCAN relaxed the cells to zero pressure, though a cube keeps a shear stress of about 1 GPa, and aged them: it put a vacancy (neutral, and +2) or a proton at each O, or a hydride beside each metal atom, relaxed, undid that and relaxed again, and kept any form that was over 0.04 eV lower with no O–O or metal–metal bond. A wider search can still find lower ones. A sputtered or ALD film isn't made so, and its structure may differ.", "known_errors": "Against PySCF's r²SCAN with all electrons in 11 small molecules, the gradients at In, Ga and Zn were on average 10 to 12% too small with the usual potentials, and 2 to 4% with semicore ones, which free the next s and p shells. With either they were about 4% too small at O, and 3% too large at H. In four cells of amorphous InGaZnO₄, semicore potentials raised In's by 10%, Ga's by 9% and Zn's by 4%. No value here is corrected for that. In five defects' cells with the usual potentials, a cutoff of 600 eV or four k-points moved an element's in r²SCAN by under 1% on average. No larger cell was tried, and no second code has repeated a film.", "lab_check": "Against seven measured couplings of Zn, Ga and O in crystalline oxides and hydroxides, r²SCAN's median miss was 20%, which misses our bar of 15%, LAK's 20% and HSE06's 18%. r²SCAN's were 20 to 26% too small at three Ga, 43% at the one Zn, and up to 17% too large at three O. With semicore potentials, which we tried afterwards, its median miss was 18%. We found none at In or H, or in a film.", "series": "Quadrupole couplings: added H atoms in amorphous In–Ga–Zn oxide (In:Ga:Zn = 5:1:3)", "cell": {"name": "cell 2, site 94", "atoms_with_no_defect": "In40 Ga8 Zn24 O96", "side_Å": 12.97, "film's_density_g/cm³": 6.31}, "charge": "−1", "hydrogen_is": "H on metal", "atoms_within_4_Å_of_the_defect_or_described_below,_by_their_numbers_in_this_cell,_xyz_in_Å": "H 168: 0.00 0.00 0.00; Zn 71: 1.05 1.35 -0.10; In 9: -1.73 -0.10 -0.80; O 76: -1.90 1.21 1.26; O 165: -0.40 0.52 -2.55; O 82: 1.75 1.11 1.68; In 36: 1.15 -0.66 2.57; O 123: 2.57 0.84 -1.21; O 81: 2.04 -1.96 1.16; O 94: -0.89 -2.50 -1.59; Zn 54: -1.95 -0.42 2.41; O 77: -2.72 -1.54 0.37; O 90: -0.69 -1.95 2.40; O 105: 0.47 3.04 -0.96; In 29: 3.25 -1.13 -0.35; Zn 56: -0.84 2.19 2.66; O 152: -0.48 0.47 3.49; O 119: -2.84 1.68 -1.40; In 35: -1.18 2.55 -2.26; Zn 62: -1.57 -3.06 1.11; In 38: 1.82 0.15 -3.18; O 114: 2.42 -1.66 -2.20; In 6: -1.08 -1.38 -3.50; O 166: -2.98 -1.16 -2.35", "about_this_form": ["This form came from a search for H on metal, which usually isn't the lowest at this charge: in r²SCAN a hydroxyl beside a metal–metal bond is often lower.", "The film doesn't go back once this defect is undone, so its changes include a lasting rearrangement."], "nuclei": [{"nucleus": "²H of atom 168", "is": "an H on metal", "neighbours_(and_how_many_O_each_metal_has)": "Zn at 1.71 Å (3 O), In at 1.90 Å (5 O); nearest O at 2.58 and 2.63 Å", "C_Q_MHz": {"r²SCAN": 0.053, "LAK": 0.055, "HSE06": 0.055}, "η": {"r²SCAN": 0.43, "LAK": 0.43, "HSE06": 0.43}}, {"nucleus": "¹⁷O of atom 152", "is": "the most changed O within 4 Å", "neighbours_(and_how_many_O_each_metal_has)": "Ga at 1.83 Å (4 O), Zn at 1.95 Å (4 O), Zn at 2.03 Å (5 O), In at 2.19 Å (5 O)", "from_the_defect_Å": 3.55, "in_the_perfect_film": "Ga at 1.80 Å (4 O), Zn at 1.96 Å (5 O), Zn at 2.02 Å (5 O), In at 2.22 Å (6 O)", "moved_from_there_Å": 0.16, "in_the_perfect_film_in_r²SCAN": {"C_Q_MHz": -2.49, "η": 0.57}, "C_Q_MHz": {"r²SCAN": 2.33, "LAK": 2.24, "HSE06": 2.41}, "η": {"r²SCAN": 0.81, "LAK": 0.79, "HSE06": 0.83}}, {"nucleus": "⁶⁷Zn of atom 71", "is": "the nearest metal to an H on metal", "neighbours": "O at 1.92, 1.95 and 1.99 Å; H at 1.71 Å; nearest metal In at 3.21 Å", "from_the_defect_Å": 1.71, "in_the_perfect_film": "O at 1.87, 1.95, 2.00 and 2.08 Å; nearest metal In at 3.01 Å", "moved_from_there_Å": 0.45, "in_the_perfect_film_in_r²SCAN": {"C_Q_MHz": -22.6, "η": 0.82}, "C_Q_MHz": {"r²SCAN": -13.4, "LAK": -13.4, "HSE06": -13.6}, "η": {"r²SCAN": 0.79, "LAK": 0.76, "HSE06": 0.76}}], "other_atoms_within_4_Å": {"columns": "the atom (and its neighbours), its distance from the defect in Å, C_Q in MHz in the perfect film in r²SCAN, the same here in r²SCAN, LAK and HSE06, and η here in r²SCAN", "rows": ["In 9 (5 O and 1 H, was 5 O) 1.90 -216 210 210 218 0.30", "O 76 (InZn3) 2.58 -1.60 -2.82 -2.72 -2.88 0.73", "O 165 (In4, was In3Zn) 2.63 -2.67 4.13 3.86 4.38 0.33", "O 82 (In2Zn, was InZn2) 2.67 2.62 4.57 4.32 4.79 0.23", "In 36 (5 O, was 6 O) 2.89 124 307 304 322 0.53", "O 123 (In3Zn) 2.96 2.04 1.67 1.59 1.74 0.89", "O 81 (In3) 3.06 6.34 6.12 5.65 6.44 0.42", "O 94 (In3, was In3Zn) 3.09 4.04 3.89 3.63 4.12 0.83", "Zn 54 (5 O) 3.13 16.1 25.2 25.6 25.6 0.23", "O 77 (In2Zn3) 3.15 1.33 1.85 1.80 1.87 0.24", "O 90 (In2Zn2) 3.17 2.04 2.25 2.12 2.37 0.17", "O 105 (In3Zn) 3.23 2.20 1.29 1.25 1.29 0.78", "In 29 (5 O) 3.46 -177 -194 -192 -206 0.20", "Zn 56 (4 O, was 5 O) 3.55 -12.1 33.8 34.6 34.1 0.42", "O 119 (In3Zn, was In3) 3.58 4.28 3.54 3.26 3.81 0.84", "In 35 (5 O) 3.61 -177 70 69 74 0.98", "Zn 62 (4 O, was 5 O) 3.61 20.5 41.5 42.3 41.6 0.17", "In 38 (6 O) 3.67 -139 -117 -114 -123 0.40", "O 114 (In3) 3.67 4.09 4.51 4.11 4.82 0.37", "In 6 (6 O) 3.92 207 134 133 143 0.73", "O 166 (In3Zn) 3.97 0.78 2.75 2.61 2.83 0.33"]}, "run_times": ["r²SCAN ground state, with core levels and field gradients, in VASP, 2 runs (168 to 169 atoms): 593 to 842 s each on 16 vCPUs (Intel Xeon).", "LAK ground state, with core levels and field gradients, in VASP (169 atoms): 690 s on 16 vCPUs (Intel Xeon).", "HSE06 ground state, with core levels and field gradients, in VASP (169 atoms): 3,166 s on 16 vCPUs (Intel Xeon)."]}